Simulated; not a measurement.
{"formula": "YBr", "space_group": "R-3m", "property": "refractive index and optical absorption", "method": {"name": "r²SCAN+rVV10 by independent particles, moved to HSE06's gap, without excitons, local fields, phonons or spin–orbit coupling", "program": "dft", "known_error": "We have no test on magnets, and in our tests on 54 other crystals with direct gaps over 1.2 eV, it missed the refractive index measured below the gap by 3% on average."}, "notes": ["In a magnet one shift for all transitions is crude, and those within an ion's own shell, which colour many such crystals, are missing. Local fields would lower the index and the absorption most for light polarised perpendicular to its layers. In our tests on four layered semiconductors, that index less the one within the layers was 0.2 to 0.6 too high, so a large birefringence may be half the real one, and a small one many times too small or of the wrong sign.", "The onsets share the error of HSE06's gap. We have no test on such magnets, and in our tests on 44 magnetic insulators of 3d metals HSE06 missed the measured gap by 0.7 eV on average.", "Coordinates of k are in the reciprocal axes of the conventional cell.", "The remaining notes are on the crystal's structure and ground state.", "r²SCAN+rVV10 can choose the wrong magnetic order, or give one to a crystal that really has none."], "caution": "The crystal's structure or ground state is in some doubt; see the notes after the results.", "structure": {"cell": {"a": 3.778, "c": 29.42}, "sites": [["Y", "6c", 0, 0, 0.2138], ["Br", "6c", 0, 0, 0.3881]], "relaxed_in": "r²SCAN+rVV10", "starting_structure": "a calculated one, made by putting other elements into a structure from the Materials Project or the Crystallography Open Database and relaxing it with the learned potential PET-OMat"}, "values": {"refractive_index_at_long_wavelengths": 3.11, "electronic_permittivity": 9.64, "refractive_index_at_589_nm": 3.81, "refractive_index_at_589_nm_by_polarisation": {"across c": 3.23, "along c": 4.77}, "birefringence_at_long_wavelengths": 0.389, "birefringence_at_589_nm": 1.542, "abbe_number": null, "onset_of_direct_absorption_at_1_per_μm_eV": 1.2, "onset_above_band_gap_eV": 0.45, "onset_of_direct_absorption_at_10_per_μm_eV": 1.2, "direct_absorption_at_589_nm_per_μm": 24, "efficiency_of_an_ideal_solar_cell_0.5_μm_thick_by_direct_absorption_percent": 16.7}, "ground_state": {"method": "r²SCAN+rVV10", "program": "dft", "energy_above_hull_meV_per_atom": 4, "magnetic_order": "antiferromagnetic"}, "notes_on_the_results": {"notes": ["Every transition is moved up by 0.25 eV, which makes the least direct gap 1.20 eV, as in HSE06. The band gap in HSE06 is 0.75 eV, and without phonons nothing is absorbed between the two.", "The transition across r²SCAN+rVV10's least direct gap, at a point near k = (0.25, 0.02, 1.17), is weak: its Kane energy 2|p|²/m is 0.36 eV, as a mean over polarisations (0.44 across c and 0.19 along c). No transition at that point up to 3.0 eV higher has a mean Kane energy of 1 eV. But absorption is strong just above that gap, so the transition across the least direct gap doesn't describe the edge.", "Up to 8 eV, the mean ε₂, smoothed by 0.1 eV, has 5 peaks, of which the lowest in energy and the most prominent are 15 at 1.3 eV, 11 at 2.2 eV, 5.2 at 6.6 eV and 5.1 at 7.5 eV.", "Light of 589 nm lies above the direct gap, so the index there is the real part of a complex one, which we haven't tested and which can change fast with the wavelength. The mean index doesn't rise from 656 nm to 486, where it is 3.15 and 2.64, so it has no Abbe number.", "Sunlight (AM1.5G) offers 57.9 mA/cm² above the band gap of 0.75 eV, of which a film 500 nm thick on a mirror, with no reflection at its front, absorbs 39.6 by direct transitions. With only the radiative loss of a perfect absorber with that gap, a film's efficiency would be 16.7%. With so indirect a gap a real film also absorbs with a phonon's help, as silicon does, and could be far more efficient.", "The remaining notes are on the crystal's structure and ground state.", "Where a spin is spread over several atoms, as here, the gap in r²SCAN+rVV10 was typically about half of HSE06's in our tests."]}, "run_times": {"this_property": ["HSE06 single point with band energies (4 atoms, 64 k-points, bands at 5 k-points, spin-polarised): 63 s on 16 vCPUs (Intel Xeon).", "r²SCAN+rVV10 single point with independent-particle optics (4 atoms, 432 k-points, 50 bands, k·p interpolation between the k-points, spin-polarised): 35 s on 4 vCPUs (AMD EPYC).", "r²SCAN+rVV10 single point with independent-particle optics (4 atoms, 432 k-points, 1 k-point for the optics, 18 empty bands, spin-polarised): 40 s on 4 vCPUs (AMD EPYC).", "Together these used 22 vCPU-minutes."]}}